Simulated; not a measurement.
{"formula": "RbCuAm2S4", "space_group": "Cmcm", "property": "electric field gradients and quadrupole couplings", "method": {"name": "r²SCAN", "program": "dft", "known_error": "In our tests on 74 crystals, none a known magnet or with a U, 83 quadrupole couplings lay typically 10% from the measured ones, but small ones can be far off, and in four salts with nearly degenerate d orbitals Fe's Mössbauer splittings were mostly 1.6 to 3 times too large."}, "notes": ["The gradients are for atoms at rest. Vzz is the tensor's principal value of largest size. A coupling is the size of eQVzz/h, for the isotope's tabulated quadrupole moment Q (Stone, IAEA, INDC(NDS)-0833, 2021). A site's number counts its element's sites in the structure's order.", "Spin–orbit coupling is left out, which can move the gradients at and beside Am. In our tests it moved some heavy elements' by next to nothing, and Bi's in Bi₂Se₃ by over half.", "The gradients are those of the magnetic state, whose order, uneven filling of the orbitals or slight distortion can give a site a gradient or an asymmetry that the structure's symmetry forbids. Where it makes a site's atoms differ, the largest is given. An NQR line leaves out the hyperfine field of that order, which would split it.", "The remaining notes are on the crystal's structure and ground state.", "Nearly all the compounds of Am from which the hull is built are copies of like elements' compounds, so a missing competing phase is likelier than usual.", "A partly filled 5f shell has several states in r²SCAN, and a calculation can end in one that is up to 0.1 eV per atom above the lowest, with another gap and another ranking of the magnetic orders. In our tests against measurement, r²SCAN bound trivalent americium too weakly, by about 0.8 eV for each Am atom, and tetravalent by 0.4. So it can make americium divalent where it really isn't.", "The ground state's moments on americium are the spins alone, without the orbital moments that spin–orbit coupling brings. In trivalent americium, the usual kind, the orbital moment cancels the spin, so americium may really have no moment.", "r²SCAN puts the filled 5f levels of americium too high and the empty ones too low, which can close a gap, and then makes its magnetic order unreliable.", "r²SCAN can give a metal moments that are too large, or that the real one lacks, and can choose the wrong order."], "caution": "Some of these results are doubtful; see the notes after them.", "values": {"sites": {"Rb": {"Vzz_1e21_V_per_m2": -1.75, "asymmetry": 0.61, "isotope": "87Rb", "quadrupole_coupling_size_MHz": 5.66, "highest_NQR_line_MHz": 3.0}, "Cu": {"Vzz_1e21_V_per_m2": -1.88, "asymmetry": 0.76, "Vzz_axis": "along a", "isotope": "63Cu", "quadrupole_coupling_size_MHz": 10.0, "highest_NQR_line_MHz": 5.47}, "Am": {"Vzz_1e21_V_per_m2": null}, "S1": {"Vzz_1e21_V_per_m2": -1.62, "asymmetry": 0.09, "isotope": "33S", "quadrupole_coupling_size_MHz": 2.73, "highest_NQR_line_MHz": 1.36}, "S2": {"Vzz_1e21_V_per_m2": 5.35, "asymmetry": 0.29, "isotope": "33S", "quadrupole_coupling_size_MHz": 8.98, "highest_NQR_line_MHz": 4.55}, "S3": {"Vzz_1e21_V_per_m2": 4.08, "asymmetry": 0.17, "isotope": "33S", "quadrupole_coupling_size_MHz": 6.85, "highest_NQR_line_MHz": 3.44}}}, "structure": {"cell": {"a": 4.049, "b": 13.946, "c": 13.879}, "sites": [["Rb", "4c", 0, 0.1036, 0.25], ["Cu", "4c", 0, 0.8323, 0.25], ["Am", "8f", 0, 0.3659, 0.0582], ["S", "4a", 0, 0, 0], ["S", "4c", 0, 0.4184, 0.25], ["S", "8f", 0, 0.2592, 0.6118]], "relaxed_in": "r²SCAN", "starting_structure": "a guess, made by putting other elements into another crystal's structure, with its cell estimated from like compounds, by learned potentials and a fit to DFT's volumes"}, "ground_state": {"method": "r²SCAN", "program": "dft", "energy_above_hull_meV_per_atom": 0, "magnetic_order": "ferromagnetic"}, "notes_on_the_results": {"notes": ["In 10²¹ V/m², Vzz comes out as +4.86 (asymmetry 0.93) at Am. That isn't given as a value, since the f shell may be partly filled, and this calculation can't be relied on for which of its orbitals are filled.", "By Löwdin's projections, Cu's d orbitals hold 9.70 electrons, and dxy + dx²−y² − (dxz + dyz)/2 − dz² is −0.01, with z along the axis of Vzz. These counts move charge from anions to cations, so they compare only between sites with like neighbours, and to about 0.03 electron. A positive imbalance makes Vzz more positive, but uneven p orbitals, which aren't counted, often outweigh it.", "At Rb, S1, S2 and S3, a coarser mesh of k-points may change the gradient by up to a quarter, or by 0.04 × 10²¹ V/m² where it is small.", "Where the asymmetry is near 1, Vzz's sign and axis say little.", "The remaining notes are on the crystal's structure and ground state.", "Spin–orbit coupling takes the ground state's density of states at the Fermi level from 0.61 to 0.81 per eV per atom. So large a change may come from a sharp peak, and is then unreliable."]}, "run_times": {"this_property": ["r²SCAN single point with electric field gradients, 2 runs (16 atoms, spin-polarised): 2.5 min (240 k-points) and 3.9 min (576 k-points) on 16 vCPUs (Intel Xeon).", "r²SCAN single point (16 atoms, 240 k-points, spin-polarised): 51 s on 16 vCPUs (AMD EPYC).", "Together these used 1.9 vCPU-hours."]}}